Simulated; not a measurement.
{"formula": "ScTaFe2", "space_group": "P4/mmm", "property": "a calculation that gave no result", "of": {"calculation": "the spins' linear response", "settings": {"transition": "Néel", "functional": "r2SCAN"}}, "method": {"name": "the spins' linear response, for the crystal as relaxed in r²SCAN", "program": "dft"}, "notes": ["The remaining notes are on the crystal's structure and ground state.", "r²SCAN puts the magnetic metals Cr, Fe and Co too low in energy beside many of their compounds, so one that has been made can seem unstable, most of all where that element is among its competing phases."], "caution": "The crystal's structure or ground state is in some doubt; see the notes after the results.", "structure": {"cell": {"a": 4.339, "c": 3.045}, "sites": [["Sc", "1a", 0, 0, 0], ["Ta", "1c", 0.5, 0.5, 0], ["Fe", "2e", 0, 0.5, 0.5]], "relaxed_in": "r²SCAN", "starting_structure": "a calculated one from the Alexandria database"}, "ground_state": {"method": "r²SCAN", "program": "dft", "energy_above_hull_meV_per_atom": 140, "magnetic_order": "antiferromagnetic"}, "notes_on_the_results": {"notes": ["The calculation in r²SCAN gave no ordering temperature. The response couldn't be completed, as happens where a moment dies on the finer mesh or the state is unstable, so there are no values.", "The remaining notes are on the crystal's structure and ground state.", "Another structure of this formula, one from Alexandria in space group P4/mmm too but with its atoms arranged differently, lies 38 meV per atom below the crystal.", "DFT often gives a metal weak moments that the real one lacks, so this one's may not be real.", "In its magnetic order, a distortion strains the crystal by up to 0.4%, which is averaged out in the structure that is given."]}, "run_times": {"this_calculation": ["r²SCAN single point (8 atoms, 126 k-points, spin-polarised, light settings): 39 s on 4 vCPUs (Intel Xeon).", "r²SCAN single point with exchange couplings, stopped by an error (8 atoms, 768 k-points, spin-polarised): 2.8 min on 16 vCPUs (Intel Xeon).", "Together these used 47 vCPU-minutes."]}}